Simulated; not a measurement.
{"formula": "Mg14CoFeO16", "space_group": "P4/mmm", "property": "magnetic ordering temperature, exchange couplings and magnons", "method": {"name": "r²SCAN linear response, with a classical Monte Carlo", "program": "The DFT code and UppASD 6.0.2"}, "notes": ["The spins are turned slightly, with all the electrons free to relax, and the energy is mapped on E = −Σ J e·e over pairs of unit vectors, so a positive J favours parallel spins.", "The magnons are from linear spin-wave theory without anisotropy.", "The response leaves out the U with which the crystal was relaxed.", "The Curie–Weiss temperature is much rougher than an ordering temperature, and can have the wrong sign where couplings compete.", "A coupling's neighbours are the number of such pairs that an atom of its first site has, on average.", "The remaining notes are on the crystal's structure and ground state.", "In our tests on oxides, the gap in r²SCAN with a U missed measured ones by 0.5 eV on average, and was about as often too wide as too narrow.", "r²SCAN+U can choose the wrong magnetic order, or give one to a crystal that really has none."], "caution": "Some of these results are doubtful; see the notes after them.", "values": {"neel_temperature_K": null, "mean_field_temperature_K": 203, "curie_weiss_temperature_K": -185, "model_keeps_the_order": true, "magnon_bandwidth_meV": 31, "fastest_magnon_speed_km_per_s": 18, "slowest_magnon_speed_km_per_s": 1.8, "mean_spins_with_what_they_induce_μB": {"Co": 2.95, "Fe": 3.95}, "chief_couplings": [{"pair": "Co–Co", "distance_Å": 4.2, "neighbours": 2, "spins": "opposed", "J_meV": -21.6}, {"pair": "Fe–Fe", "distance_Å": 4.2, "neighbours": 2, "spins": "opposed", "J_meV": -25.6}, {"pair": "Co–Fe", "distance_Å": 5.98, "neighbours": 4, "spins": "opposed", "J_meV": -0.13}]}, "structure": {"cell": {"a": 8.451, "c": 4.203}, "sites": [["Mg", "2e", 0, 0.5, 0.5], ["Mg", "4k", 0.25, 0.25, 0.5], ["Mg", "4l", 0.2495, 0, 0], ["Mg", "4n", 0.2473, 0.5, 0], ["Co", "1b", 0, 0, 0.5], ["Fe", "1d", 0.5, 0.5, 0.5], ["O", "1a", 0, 0, 0], ["O", "1c", 0.5, 0.5, 0], ["O", "2f", 0, 0.5, 0], ["O", "4j", 0.2502, 0.2502, 0], ["O", "4m", 0.2523, 0, 0.5], ["O", "4o", 0.2441, 0.5, 0.5]], "relaxed_in": "r²SCAN+U (U = 2.3 eV on Co and 2.5 eV on Fe)", "starting_structure": "a calculated one from the Materials Project"}, "ground_state": {"method": "r²SCAN+U", "program": "dft", "energy_above_hull_meV_per_atom": 11, "magnetic_order": "antiferromagnetic"}, "notes_on_the_results": {"notes": ["In this calculation it is an insulator.", "All of one atom's couplings add up to: Co +45.0, Fe +52.9 meV. In such a sum each counts as positive where it favours this order. The model fades them out between 7 and 14 Å, and each sum is of the faded ones, though the chief couplings are given whole. In the model, parallel spins lie 48 meV per spin above this order, with the structure held.", "In the model this order is stable against every small turn, so no spiral, canting or other order lies lower.", "In a classical Monte Carlo (UppASD) it orders at 28 K, against 203 K in mean field. Its couplings of over a twentieth of the strongest join the spins only into chains. The Monte Carlo's figure then rests on what little holds the order together, and on the shape of the sample that was simulated, so it isn't given as a value. Whether and where the real crystal orders would also depend on quantum fluctuations and on the anisotropy, which is left out.", "The response is on a k-mesh of 54 points, with a smearing of 0.05 eV.", "With the same couplings, quantum spins that all had one S would have mean-field and Curie–Weiss temperatures (S + 1)/S times as large as these classical ones. But the model's moments differ in size, and if the real spins do too, no such factor holds.", "For Cr, Mn, Fe and Ni, r²SCAN's couplings are usually too strong (judging by Alaei et al., arXiv:2504.15764). Classical spins order too low, which partly hides that in the temperature.", "The remaining notes are on the crystal's structure and ground state.", "The lowest calculated mixture of competing phases rests on the fitted energy of Co, with which that metal's compounds are usually off by 0.1 eV for each of its atoms, and seldom by over 0.3. Alloys and other metal-rich compounds of Co are left out in r²SCAN+U, and one of them might lower the mixture."]}, "run_times": {"this_property": ["r²SCAN single point (64 atoms, 30 k-points, spin-polarised, light settings): 1.9 min on 16 vCPUs (AMD EPYC).", "r²SCAN single point with exchange couplings (64 atoms, 54 k-points, spin-polarised): 5.3 min on 16 vCPUs (Intel Xeon).", "UppASD, classical Heisenberg Monte Carlo temperature scan with the model's ground state and spin waves (4 spins and 148 couplings per cell, supercells of some thousands of spins): 81 s on 2 vCPUs (AMD EPYC).", "Together these used 2.0 vCPU-hours."]}}